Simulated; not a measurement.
{"formula": "SrGaTaO5", "space_group": "C2/c", "property": "point defect", "of": {"defect": "Ti on Ta's site"}, "method": {"name": "HSE06 supercell at one k-point, with the atoms held where r²SCAN left them after a search in PBEsol, and corrected for its size", "program": "VASP 6.6.1, with our DFT code for the band gap and the permittivities, and pydefect 0.10.1 for the correction"}, "notes": ["Charges from +3 to −2 were calculated, in a supercell of 80 atoms whose images lie 10.5 Å apart. There, at one mean-value k-point, away from Γ, VASP relaxed 17 defect structures with PBEsol, and then, with r²SCAN, the best at each charge that the defect held. A relaxation stops, often at its first step in the second functional, once it is predicted to gain under 4 meV more in the first or 8 meV in the second, and that gain is counted. One that runs out of steps may have up to 50 meV left. The size correction (after Kumagai and Oba) uses a static permittivity of 13 to 38 by axis.", "This Ti has no valence electron left to give once the defect's charge is −1, so at +1 the further holes are on the host's atoms. Only the nearest neighbours are listed, so longer bonds may be left out.", "In such a compound of Ta, HSE06's gap may be too wide as well as too narrow, and the levels' depths err with it.", "The remaining notes are on the crystal's structure and ground state.", "In a wide-gap oxide of Ti, V, Nb, Ta, Mo or W, the gap in r²SCAN is typically 0 to 15% below the measured edge of absorption, by our tests."], "caution": "Some of these results are doubtful; see the notes after them.", "values": {"host_band_gap_eV": 5.22, "stable_charges": [2, 1, -1, -2], "transition_levels": [{"charges": "+2/+1", "above_valence_band_eV": 1.06, "below_conduction_band_eV": 4.16}, {"charges": "+1/-1", "above_valence_band_eV": 1.36, "below_conduction_band_eV": 3.87}, {"charges": "-1/-2", "above_valence_band_eV": 4.97, "below_conduction_band_eV": 0.26}]}, "structure": {"cell": {"a": 6.912, "b": 9.239, "c": 7.482, "beta": 113.98}, "sites": [["Sr", "4e", 0, 0.3301, 0.25], ["Ga", "4e", 0, 0.6864, 0.25], ["Ta", "4a", 0, 0, 0], ["O", "4e", 0, 0.062, 0.25], ["O", "8f", 0.0961, 0.2008, 0.5999], ["O", "8f", 0.2003, 0.4402, 0.9129]], "relaxed_in": "r²SCAN", "starting_structure": "a calculated one from the Alexandria database"}, "ground_state": {"method": "r²SCAN", "program": "our DFT code", "energy_above_hull_meV_per_atom": 0, "magnetic_order": "none"}, "notes_on_the_results": {"notes": ["VASP then ran HSE06 on five of the defect's structures and on the perfect cell, with the atoms held. Those are the states that were stable in r²SCAN or might become so, with any other spin that lay lowest in PBEsol but that neither of the two could hold, and the hybrid hasn't tested any other charge. The valence-band top is the perfect cell's highest level, moved by r²SCAN's step from its k-point to the true top, and the gap of 5.2 eV is HSE06's by our DFT code. These values leave out spin–orbit coupling, which narrows the ground state's gap by 0.05 eV.", "As the Fermi level rises through the gap, the defect's charge goes from +2 to +1, then −1, then −2. (+2/+1) lies 1.06 eV above the valence-band top and 4.16 eV below the conduction-band bottom. (+1/−1) lies 1.36 eV above the valence-band top and 3.87 eV below the conduction-band bottom. It takes more than one electron at once (negative U), and there the charge 0 lies 0.33 eV higher. (−1/−2) lies 4.97 eV above the valence-band top and 0.26 eV below the conduction-band bottom.", "Counting from the valence-band top, the study from r²SCAN's energies, in the same gap, has (+2/+1) at 1.01 eV; (+1/−1) at 1.24 eV; (−1/−2) at 5.09 eV.", "At a charge of −1, it has 6 O at 1.93 to 2.00 Å, where Ta had 6 O at 1.96 to 2.01 Å. At a charge of −2, with one unpaired electron and 83% of the atoms' spin on one Ti, it has 6 O at 1.98 to 2.04 Å, where Ta had 6 O at 1.96 to 2.01 Å. At a charge of +1, it has 6 O at 1.83 to 2.08 Å, where Ta had 6 O at 1.96 to 2.01 Å, and lies 0.3 Å off the site, and one O atom has moved 1.0 Å off its site, and two O have formed a bond of 1.50 Å. At a charge of +2, with one unpaired electron and 92% of the atoms' spin on two O, it has 5 O at 1.78 to 2.15 Å, where Ta had 6 O at 1.96 to 2.01 Å (of which 1 O is now 2.22 Å away), and lies 0.4 Å off the site, and one O atom has moved 1.2 Å off its site, and two O have formed a bond of 1.35 Å.", "At a charge of +2, HSE06 leaves a force of 1.2 eV/Å, net of any in the perfect cell, on an atom, so that state might gain up to some tenths of an eV by relaxing.", "Where Ti has a partly filled d or f shell, its levels are less sure, since its structures and spins come from semilocal functionals, and a hybrid too can misplace such a shell. That near the conduction-band bottom, and at so high a charge, (−1/−2) may not lie in the gap at all, given the error of the correction for the cell's size."], "on_the_method": {"known_error": "Only two deep acceptors' levels were checked, which were 0.06 and 0.13 eV deeper than measured."}}, "run_times": {"this_property": ["Our DFT code, r²SCAN single point (16 atoms, 45 k-points): 3 s on 4 vCPUs (AMD EPYC 9R05).", "Our DFT code, HSE06 single point with band energies (16 atoms, 24 k-points, bands at 1 k-point): 41 s on 16 vCPUs (AMD EPYC).", "Our DFT code, r²SCAN single point with band energies (16 atoms, 100 k-points, bands at 4 k-points): 12 s on 4 vCPUs (Intel Xeon 6975P-C).", "Our DFT code, r²SCAN DFPT Γ-point phonons, permittivity and Born charges with their ground state (16 atoms, 45 k-points, further k-points of its own for the field's response): 27 s on 16 vCPUs (AMD EPYC).", "pydefect, finite-size charge corrections, 23 runs: 2 to 4 s each on 4 vCPUs (AMD EPYC), summing to 60 s.", "Its runs, timed or not, include those on the perfect crystal, and the semilocal search for the defect's structures."]}}